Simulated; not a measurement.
{"formula": "Lu5Si3", "space_group": "P6_3/mcm", "property": "plasma frequency and Fermi velocity", "method": {"name": "r²SCAN", "program": "The DFT code and BoltzTraP2 26.3.1", "known_error": "In our tests on 28 metals, its plasma frequencies missed the measured ones by 13% in the median and were mostly too high, most of all in the magnets Fe and FeSn, at 1.7 and 2.6 times the measured."}, "notes": ["BoltzTraP2 interpolated the bands from 832 irreducible k-points. The sums over the Fermi surface are at 300 K, without spin–orbit coupling. The plasma frequency is Drude's, unscreened. All electrons are taken to have one mean free path λ, which isn't calculated. Correlations that make electrons heavier are left out."], "values": {"plasma_frequency_eV": 2.09, "rms_fermi_velocity_1e5_m_per_s": 2.82, "resistivity_times_mean_free_path_1e-16_ohm_m2": 36.1, "lowest_plasma_frequency_eV": 2.07, "highest_plasma_frequency_eV": 2.13, "resistivity_times_mean_free_path_along_best_axis_1e-16_ohm_m2": 31.0, "resistivity_times_mean_free_path_along_worst_axis_1e-16_ohm_m2": 39.4}, "structure": {"cell": {"a": 8.187, "c": 6.13}, "sites": [["Lu", "4d", "1/3", "2/3", 0], ["Lu", "6g", 0.2419, 0, 0.25], ["Si", "6g", 0.6056, 0, 0.25]], "relaxed_in": "r²SCAN", "starting_structure": "a measured one from the Crystallography Open Database"}, "ground_state": {"method": "r²SCAN", "program": "dft", "energy_above_hull_meV_per_atom": 0, "magnetic_order": "none"}, "notes_on_the_results": {"notes": ["The plasma frequency is 2.07 eV in the ab plane and 2.13 along c, with a root mean square of 2.09. On their own k-mesh, these sums have 0.47 states per eV and atom at the Fermi level.", "The resistivity times λ is 39.4 × 10⁻¹⁶ Ω m² in the ab plane and 31.0 along c, with a harmonic mean of 36.1."]}, "run_times": {"this_property": ["r²SCAN single point with band energies, 10 runs (16 atoms, 175 k-points): from 15 s (bands at 35 k-points) to 47 s (bands at 320 k-points) on 16 vCPUs (AMD EPYC), summing to 5.4 min.", "BoltzTraP2, band interpolation and Boltzmann transport, 5 runs (16 atoms, 7 bands): from 2 s (35 irreducible k-points) to 15 s (832 irreducible k-points) on 4 vCPUs, summing to 29 s.", "Together these used 88 vCPU-minutes."]}}